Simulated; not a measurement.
{"formula": "Li2AgScBr6", "space_group": "R3", "property": "relaxed structure and formation energy", "method": {"name": "r²SCAN+rVV10", "program": "dft"}, "notes": ["A learned potential took the relaxation's first steps, and DFT finished it. No distortion of lower symmetry was looked for, except any that an order of spins or orbitals brings, so the crystal may be unstable against one.", "The hull is built from a list of measured and predicted phases of these elements, in the same method. Most of those were relaxed by a learned potential and then loosely by DFT, which in a few left the potential's cell as it was.", "In our tests the cohesive energies of 22 transition metals missed by 0.4 eV per atom on average, and a compound carries its elements' errors in proportion.", "A label such as Li1 counts that element's sites, in the structure's order.", "The formation energy is relative to bcc Li, fcc Ag, hcp Sc (ferromagnetic in r²SCAN+rVV10, unlike the real metal; the moments lower that metal by about 40 meV per Sc atom) and solid Br₂.", "Our list of phases has no other structure of this formula, so none was compared.", "r²SCAN+rVV10 puts Cu's and Ag's filled d levels too high, so such a compound's gap is typically 1 to 2 eV too narrow, and can close."], "structure": {"cell": {"a": 6.776, "c": 18.745}, "sites": [["Li", "3a", 0, 0, 0], ["Li", "3a", 0, 0, 0.49], ["Ag", "3a", 0, 0, 0.19], ["Sc", "3a", 0, 0, 0.6776], ["Br", "9b", -0.0005, 0.3417, 0.4193], ["Br", "9b", 0.0136, 0.6443, 0.2564]], "relaxed_in": "r²SCAN+rVV10", "before_relaxation": {"source": "a calculated one from the Alexandria database", "space_group": "R3", "cell": {"a": 6.897, "c": 19.019}, "sites": [["Li", "3a", 0, 0, 0], ["Li", "3a", 0, 0, 0.4894], ["Ag", "3a", 0, 0, 0.1928], ["Sc", "3a", 0, 0, 0.6775], ["Br", "9b", 0.0002, 0.3455, 0.418], ["Br", "9b", 0.0177, 0.6448, 0.2559]]}}, "values": {"formation_energy_eV_per_atom": -1.544, "energy_above_hull_meV_per_atom": 19, "cohesive_energy_eV_per_atom": 3.5, "band_gap_eV": 2.81, "gap_is_direct": false, "least_direct_gap_eV": 2.9, "density_g_per_cm3": 4.32, "volume_Å3_per_atom": 24.84, "magnetic_order": "none", "dimensions_of_bonding": 3, "is_polar": true, "nearest_neighbours_Å": {"Sc–Br": 2.64, "Li–Br": 2.66, "Ag–Br": 2.75}, "neighbours": {"Li1": "6 Br (3 at 2.66 and 3 at 2.75 Å) [LiBr₆ octahedron, angles 85 to 93°]", "Li2": "6 Br (3 at 2.67 and 3 at 2.81 Å) [LiBr₆ octahedron, angles 81 to 97°]", "Ag": "6 Br (3 at 2.75 and 3 at 2.96 Å) [AgBr₆ octahedron, angles 81 to 101°]", "Sc": "6 Br (3 at 2.64 and 3 at 2.67 Å) [ScBr₆ octahedron, angles 86 to 94°]", "Br1": "1 Sc at 2.64 Å, 2 Li at 2.67 and 2.75 Å and 1 Ag at 2.96 Å", "Br2": "2 Li at 2.66 and 2.81 Å, 1 Sc at 2.67 Å and 1 Ag at 2.75 Å"}, "shortest_distances_of_other_pairs_Å": {"Li–Sc": 3.52, "Li–Ag": 3.56}, "lowest_mixture_of_other_formulas": [{"formula": "LiBr", "space_group": "Fm-3m", "share_of_atoms": 0.4, "formation_energy_eV_per_atom": -1.736, "structure_is_from": "the Materials Project"}, {"formula": "ScBr3", "space_group": "R-3", "share_of_atoms": 0.4, "formation_energy_eV_per_atom": -1.954, "structure_is_by_analogy": true}, {"formula": "AgBr", "space_group": "Fm-3m", "share_of_atoms": 0.2, "formation_energy_eV_per_atom": -0.436, "structure_is_from": "the Materials Project"}], "energy_above_that_mixture_meV_per_atom": 19}, "notes_on_the_results": {"notes": ["Through its 6 Br, Li1 shares a face with 1 Ag, edges with 3 Sc, and corners with 6 Li (Li–Br–Li 129 to 139°) and 3 Ag. Through its 6 Br, Li2 shares a face with 1 Sc, edges with 3 Ag, and corners with 6 Li (Li–Br–Li 129 to 139°) and 3 Sc. Through its 6 Br, Ag shares a face with 1 Li, edges with 3 Li, and corners with 3 Li and 6 Sc. Through its 6 Br, Sc shares a face with 1 Li, edges with 3 Li, and corners with 3 Li and 6 Ag.", "No moments survive from a start with parallel spins.", "The band gap is indirect, from a point near k = (0, 0, 0.84) to the zone-boundary point k = (0, 0.5, 1). The least direct gap lies at the zone-boundary point k = (0, 0.5, 1). Here k is in the reciprocal axes of the conventional cell."], "on_the_method": {"known_error": "On compounds with a large volume per atom in our tests, it missed measured formation enthalpies by 0.06 eV per atom and volumes by 1.7% on average. Its competing phases and elements may have used any of our builds. Put on one zero, their energies agreed within 0.13 meV per atom in nine of ten, but about one magnetic run in fifty ended in another state."}}, "run_times": {"relaxation_and_ground_state": ["The learned potential PET-MAD, first guess at the structure, which DFT may not use (10 atoms): 11 s on 4 vCPUs (AMD EPYC).", "r²SCAN+rVV10 single point, 2 runs (10 atoms): 9 s (50 k-points, spin-polarised) and 22 s (196 k-points) on 4 vCPUs.", "r²SCAN+rVV10 relaxation (10 atoms, 50 k-points, 6 steps): 8 s on 16 vCPUs (Intel Xeon).", "r²SCAN+rVV10 single point with band energies, 2 runs (10 atoms, 50 k-points): 6 s (bands at 14 k-points) and 24 s (bands at 42 k-points) on 4 vCPUs.", "Together these used 6.9 vCPU-minutes."]}}